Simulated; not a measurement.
{"formula": "Sr2Rh4Sn3Ge", "space_group": "P-4m2", "property": "electric field gradients and quadrupole couplings", "method": {"name": "r²SCAN", "program": "dft", "known_error": "In our tests on 74 crystals, 83 quadrupole couplings of various elements lay typically 10% from the measured ones, and within 25% four times in five, though small ones can be far off."}, "notes": ["The gradients are for atoms at rest. Vzz is the tensor's principal value of largest size. A coupling is the size of eQVzz/h, for the isotope's tabulated quadrupole moment Q (Stone, IAEA, INDC(NDS)-0833, 2021). A site's number counts its element's sites in the structure's order.", "Spin–orbit coupling is left out, which can move the gradients at and beside Sn. In our tests it moved some heavy elements' by next to nothing, and Bi's in Bi₂Se₃ by over half."], "caution": "Some of these results are doubtful; see the notes after them.", "structure": {"cell": {"a": 4.492, "c": 10.614}, "sites": [["Sr", "2g", 0, 0.5, 0.2517], ["Rh", "1a", 0, 0, 0], ["Rh", "1b", 0.5, 0.5, 0], ["Rh", "2g", 0, 0.5, 0.621], ["Sn", "1c", 0.5, 0.5, 0.5], ["Sn", "2g", 0, 0.5, 0.8715], ["Ge", "1d", 0, 0, 0.5]], "relaxed_in": "r²SCAN", "starting_structure": "a calculated one from the Alexandria database"}, "values": {"sites": {"Sr": {"Vzz_1e21_V_per_m2": 0.94, "asymmetry": 0.46, "isotope": "87Sr", "quadrupole_coupling_size_MHz": 6.94, "highest_NQR_line_MHz": 1.14}, "Rh1": {"Vzz_1e21_V_per_m2": 1.33, "asymmetry": 0.0}, "Rh2": {"Vzz_1e21_V_per_m2": 1.42, "asymmetry": 0.0}, "Rh3": {"Vzz_1e21_V_per_m2": -2.62, "asymmetry": 0.07}, "Sn1": {"Vzz_1e21_V_per_m2": -8.8, "asymmetry": 0.0}, "Sn2": {"Vzz_1e21_V_per_m2": -5.98, "asymmetry": 0.06}, "Ge": {"Vzz_1e21_V_per_m2": -5.66, "asymmetry": 0.0, "Vzz_axis": "along c", "isotope": "73Ge", "quadrupole_coupling_size_MHz": 26.8, "highest_NQR_line_MHz": 4.47}}}, "ground_state": {"method": "r²SCAN", "program": "dft", "energy_above_hull_meV_per_atom": 56, "magnetic_order": "none"}, "notes_on_the_results": {"notes": ["By Löwdin's projections, Ge's p orbital along the axis of Vzz holds 1.01 electrons, and the two across it 0.86 each on average. These counts move charge from anions to cations, so they compare only between sites with like neighbours, and to about 0.03 electron. In our tests an imbalance of under 0.2 electron followed the gradient poorly.", "At Sr, Rh1, Rh2, Rh3, Sn1 and Sn2, a coarser mesh of k-points may change the gradient by up to a quarter, or by 0.04 × 10²¹ V/m² where it is small."]}, "run_times": {"this_property": ["r²SCAN single point with electric field gradients (10 atoms, 1,960 k-points): 17 s on 16 vCPUs (AMD EPYC).", "r²SCAN single point with electric field gradients (10 atoms, 864 k-points): 40 s on 4 vCPUs (AMD EPYC).", "r²SCAN single point (10 atoms, 384 k-points): 46 s on 4 vCPUs (AMD EPYC).", "Together these used 10 vCPU-minutes."]}}